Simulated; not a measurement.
{"formula": "Mg2ZrSnO6", "space_group": "R3", "property": "relaxed structure and formation energy", "method": {"name": "r²SCAN", "program": "dft", "known_error": "On oxides and halides in our tests, it missed measured formation enthalpies by 0.07 eV per atom and volumes by 1% on average. Its competing phases and elements may have used any of our builds. Put on one zero, their energies agreed within 0.13 meV per atom in nine of ten, but about one magnetic run in fifty ended in another state."}, "notes": ["A learned potential took the relaxation's first steps, and DFT finished it. No distortion of lower symmetry was looked for, except any that an order of spins or orbitals brings, so the crystal may be unstable against one.", "The values with spin–orbit coupling rest on a further run, with no atom moved. All the others leave it out.", "The hull is built from a list of measured and predicted phases of these elements, in the same method. Most of those were relaxed by a learned potential and then loosely by DFT, which in a few left the potential's cell as it was.", "In our tests the cohesive energies of 22 transition metals missed by 0.4 eV per atom on average, and a compound carries its elements' errors in proportion.", "A label such as Mg1 counts that element's sites, in the structure's order.", "Our list of phases has no other structure of this formula, so none was compared.", "The gap in r²SCAN is typically 20 to 30% too narrow, by our tests."], "values": {"formation_energy_eV_per_atom": -2.845, "energy_above_hull_meV_per_atom": 35, "cohesive_energy_eV_per_atom": 5.79, "band_gap_eV": 4.8, "gap_is_direct": false, "least_direct_gap_eV": 4.89, "density_g_per_cm3": 5.2, "volume_Å3_per_atom": 11.33, "magnetic_order": "none", "formation_energy_with_spin_orbit_eV_per_atom": -2.843, "band_gap_with_spin_orbit_eV": 4.8, "least_direct_gap_with_spin_orbit_eV": 4.88, "dimensions_of_bonding": 3, "is_polar": true, "nearest_neighbours_Å": {"Sn–O": 2.03, "Mg–O": 2.04, "Zr–O": 2.04}, "neighbours": {"Mg1": "6 O (3 at 2.05 and 3 at 2.18 Å) [MgO₆ octahedron, angles 79 to 104°]", "Mg2": "6 O (3 at 2.04 and 3 at 2.22 Å) [MgO₆ octahedron, angles 76 to 105°]", "Zr": "6 O (3 at 2.04 and 3 at 2.18 Å) [ZrO₆ octahedron, angles 78 to 102°]", "Sn": "6 O (3 at 2.03 and 3 at 2.13 Å) [SnO₆ octahedron, angles 80 to 101°]", "O1": "1 Sn at 2.03 Å, 2 Mg at 2.04 and 2.18 Å and 1 Zr at 2.18 Å", "O2": "1 Zr at 2.04 Å, 2 Mg at 2.05 and 2.22 Å and 1 Sn at 2.13 Å"}, "shortest_distances_of_other_pairs_Å": {"Mg–Zr": 2.97, "Mg–Sn": 2.98, "Mg–Mg": 3.82, "Zr–Sn": 3.82}, "lowest_mixture_of_other_formulas": [{"formula": "Mg2SnO4", "space_group": "P4_122", "share_of_atoms": 0.7, "formation_energy_eV_per_atom": -2.511, "structure_is_from": "Alexandria"}, {"formula": "ZrO2", "space_group": "P2_1/c", "share_of_atoms": 0.3, "formation_energy_eV_per_atom": -3.742, "structure_is_from": "the Materials Project"}], "energy_above_that_mixture_meV_per_atom": 35}, "structure": {"cell": {"a": 5.262, "c": 14.176}, "sites": [["Mg", "3a", 0, 0, 0], ["Mg", "3a", 0, 0, 0.4961], ["Zr", "3a", 0, 0, 0.2098], ["Sn", "3a", 0, 0, 0.7063], ["O", "9b", 0.0338, 0.3601, 0.7713], ["O", "9b", 0.0349, 0.6695, 0.2725]], "relaxed_in": "r²SCAN", "before_relaxation": {"source": "a calculated one from the Alexandria database", "space_group": "R3", "cell": {"a": 5.326, "c": 14.353}, "sites": [["Mg", "3a", 0, 0, 0], ["Mg", "3a", 0, 0, 0.496], ["Zr", "3a", 0, 0, 0.2102], ["Sn", "3a", 0, 0, 0.7066], ["O", "9b", 0.0339, 0.3611, 0.7712], ["O", "9b", 0.0345, 0.669, 0.2723]]}}, "notes_on_the_results": {"notes": ["Through its 6 O, Mg1 shares a face with 1 Zr, edges with 3 Sn, and corners with 6 Mg (Mg–O–Mg 130 to 131°) and 3 Zr. Through its 6 O, Mg2 shares a face with 1 Sn, edges with 3 Zr, and corners with 6 Mg (Mg–O–Mg 130 to 131°) and 3 Sn. Through its 6 O, Zr shares a face with 1 Mg, edges with 3 Mg, and corners with 3 Mg and 6 Sn. Through its 6 O, Sn shares a face with 1 Mg, edges with 3 Mg, and corners with 3 Mg and 6 Zr.", "The formation energy is relative to hcp Mg, ω-Zr (lower in r²SCAN than its usual form), grey Sn and O₂ molecules.", "No moments survive from a start with parallel spins.", "The band gap is indirect, from a point near k = (0.36, 0.18, 0.27) to Γ. The least direct gap lies at Γ. Here k is in the reciprocal axes of the conventional cell."]}, "run_times": {"relaxation_and_ground_state": ["The learned potential PET-MAD, first guess at the structure, which DFT may not use (10 atoms): 9 s on 4 vCPUs (AMD EPYC).", "r²SCAN single point, 3 runs (10 atoms): from 4 s (4×4×4 k-mesh) to 8 s (7×7×7 k-mesh) on 4 vCPUs (AMD EPYC), summing to 19 s.", "r²SCAN relaxation (10 atoms, 98 k-points, 5 steps): 9 s on 4 vCPUs (AMD EPYC).", "r²SCAN single point with band energies, 3 runs (10 atoms, 98 k-points): from 5 s (bands at 25 k-points) to 12 s (bands at 91 k-points) on 4 vCPUs (AMD EPYC), summing to 22 s.", "r²SCAN+SOC single point with band energies (10 atoms, 4×4×4 k-mesh, bands at 10 k-points): 9 s on 4 vCPUs (AMD EPYC).", "Together these used 4.5 vCPU-minutes."]}}